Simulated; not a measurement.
{"material": "amorphous Al₀.₆Mg₀.₄O₁.₃ on Si", "family": "amorphous insulators on silicon, germanium and other cubic channels", "design": {"channel": "Si", "host": "Al", "guest": "Mg", "share": 0.4, "nitrogen": 0}, "what": "one cell of amorphous Al₀.₆Mg₀.₄O₁.₃", "formula": "Al34Mg23O74", "method": "Quenched from the melt with the learned potential PET-MAD, which also gave the vibrations, and relaxed with its cell in r²SCAN (our DFT code). The gap with vibrations is from one snapshot, so its difference from the gap at rest is noisy. A gap is at Γ. It passes over one filled level for every 20 anions, and up to as many empty ones that are spread over fewer than ten atoms. The optical permittivity is from r²SCAN in VASP.", "check_against_measurements": {"summary": "This method failed its check, against internal photoemission from one group on 12 channels and photoemission from seven groups on silicon. Between channels, a change in the insulator's conduction edge over the channel's valence edge was 0.68 eV off (root mean square), where 0.5 was allowed and predicting no change gives 0.70. A change of insulator was 0.69 eV off for electrons, against 0.64, and 0.87 for holes, against 0.92. Without silica, both were about twice as far off as predicting no change. Against internal photoemission, the conduction edges of insulators other than silica lay 0.5 eV too low on silicon, on average, and 0.5 eV too high on germanium. Barriers for holes were 0.7 eV too high on average, and Al₂O₃'s and HfO₂'s on silicon 0.9 to 2.3 eV too high. Nine of the alloy channels weren't compared, SiGe among them. The channel's gap, which the barrier for electrons subtracts, is unchecked, as are the density, the permittivity and the bonds.", "properties": {}}, "caveats": ["By our own rule, a cell is partly crystallised if its cations' strongest Bragg peak is over half a perfect crystal's. Glassy ones have 0.15 to 0.4 of it, and some lie between.", "The hybrid's gaps of these glasses can miss those of real films by about 2 eV either way. Silica's is 9.9 eV against a measured 8.9 (Afanas'ev and Stesmans, 2000)."], "quench_ps": 13.8, "partly_crystallised": false, "density_g_cm3": 2.78, "optical_permittivity_zz": 2.645, "gap_ev": {"r2scan": 3.975, "hse06": 5.029, "dielectric_dependent_pbe0": 7.022, "dielectric_dependent_pbe0_with_vibrations": 6.834}, "cations": {"Al": {"anions_around": 4.206, "median_bond_angstrom": 1.775}, "Mg": {"anions_around": 4.522, "median_bond_angstrom": 2.024}}, "largest_force_left_ev_angstrom": 0.042, "structure_from_learned_potential": {"lattice_angstrom": [[11.671, 0.0, 0.0], [0.0, 11.671, 0.0], [0.0, 0.0, 11.671]], "sites_fractional": [["O", 0.7376, 0.4533, 0.3679], ["O", 0.386, 0.6973, 0.6347], ["O", 0.0153, 0.3961, 0.9908], ["Al", 0.3622, 0.1382, 0.3773], ["Al", 0.6455, 0.8552, 0.8846], ["Mg", 0.6294, 0.7685, 0.6654], ["O", 0.9846, 0.9339, 0.054], ["O", 0.9022, 0.0005, 0.5272], ["Al", 0.007, 0.163, 0.7552], ["O", 0.6555, 0.0671, 0.5932], ["Al", 0.927, 0.159, 0.2432], ["Mg", 0.3779, 0.8483, 0.7568], ["O", 0.2996, 0.0021, 0.8106], ["Al", 0.2272, 0.7336, 0.6062], ["Mg", 0.0158, 0.8014, 0.9261], ["O", 0.9869, 0.5184, 0.3741], ["Mg", 0.952, 0.8323, 0.5684], ["Mg", 0.8515, 0.5466, 0.4712], ["O", 0.7813, 0.8683, 0.6535], ["Al", 0.5129, 0.2107, 0.934], ["Al", 0.5433, 0.6402, 0.3375], ["Al", 0.0128, 0.3694, 0.362], ["O", 0.4392, 0.5446, 0.7865], ["Mg", 0.1116, 0.1657, 0.4954], ["O", 0.3395, 0.1057, 0.2309], ["O", 0.9946, 0.6087, 0.0989], ["Al", 0.0503, 0.6119, 0.6944], ["O", 0.6112, 0.1446, 0.8379], ["O", 0.2381, 0.8787, 0.6497], ["O", 0.8645, 0.1014, 0.7459], ["O", 0.9542, 0.5198, 0.626], ["O", 0.7378, 0.4031, 0.1286], ["O", 0.2392, 0.5042, 0.9197], ["O", 0.0564, 0.0921, 0.8763], ["O", 0.7675, 0.966, 0.8781], ["Mg", 0.2958, 0.7333, 0.276], ["O", 0.3374, 0.737, 0.8765], ["Al", 0.7242, 0.2609, 0.0774], ["Mg", 0.0439, 0.692, 0.4118], ["Al", 0.9657, 0.9941, 0.3912], ["O", 0.8752, 0.7161, 0.4592], ["O", 0.0736, 0.7143, 0.5829], ["Al", 0.4602, 0.5445, 0.0989], ["Al", 0.8601, 0.9477, 0.7586], ["O", 0.0938, 0.3734, 0.2319], ["O", 0.9976, 0.6365, 0.8335], ["O", 0.7237, 0.9028, 0.4061], ["O", 0.7111, 0.1617, 0.3908], ["O", 0.6403, 0.8777, 0.0296], ["Al", 0.9564, 0.3713, 0.6094], ["O", 0.7647, 0.4956, 0.883], ["Mg", 0.1358, 0.9688, 0.7588], ["O", 0.5995, 0.9929, 0.2365], ["O", 0.1545, 0.7681, 0.02], ["Al", 0.4256, 0.7412, 0.4901], ["Mg", 0.5449, 0.0546, 0.7176], ["O", 0.6765, 0.719, 0.8232], ["O", 0.411, 0.4147, 0.6105], ["Mg", 0.207, 0.9157, 0.4268], ["O", 0.9713, 0.3086, 0.745], ["O", 0.8675, 0.7868, 0.2175], ["Al", 0.7569, 0.1248, 0.8556], ["O", 0.4743, 0.5829, 0.4636], ["O", 0.5618, 0.5342, 0.9791], ["Al", 0.3076, 0.3784, 0.9711], ["O", 0.4593, 0.7649, 0.3332], ["O", 0.3693, 0.2878, 0.356], ["O", 0.4863, 0.0739, 0.4306], ["Al", 0.7603, 0.3093, 0.4126], ["Al", 0.2759, 0.9902, 0.1656], ["O", 0.5397, 0.8277, 0.533], ["O", 0.221, 0.8894, 0.2548], ["Al", 0.4506, 0.3178, 0.7232], ["Mg", 0.6682, 0.4028, 0.6218], ["O", 0.8028, 0.2349, 0.9463], ["Mg", 0.3376, 0.2797, 0.1866], ["O", 0.8165, 0.3597, 0.5508], ["Mg", 0.8914, 0.3661, 0.887], ["Mg", 0.2924, 0.0836, 0.644], ["O", 0.2758, 0.759, 0.4583], ["Al", 0.3208, 0.0222, 0.9539], ["Al", 0.703, 0.502, 0.0196], ["Al", 0.7898, 0.7752, 0.3494], ["O", 0.87, 0.015, 0.2772], ["O", 0.3846, 0.4177, 0.0953], ["O", 0.5812, 0.2635, 0.0503], ["O", 0.3983, 0.3011, 0.871], ["Mg", 0.0764, 0.5509, 0.9629], ["O", 0.7787, 0.1587, 0.1691], ["O", 0.0418, 0.1174, 0.3515], ["O", 0.9919, 0.8791, 0.7669], ["Al", 0.0825, 0.3107, 0.0921], ["Al", 0.5895, 0.5232, 0.819], ["O", 0.2233, 0.282, 0.0501], ["Al", 0.7555, 0.9694, 0.5394], ["Mg", 0.8128, 0.9026, 0.0602], ["O", 0.7433, 0.6073, 0.1191], ["O", 0.2011, 0.0422, 0.0455], ["O", 0.5892, 0.3732, 0.7652], ["Mg", 0.0696, 0.5415, 0.2268], ["O", 0.8909, 0.2857, 0.3268], ["Mg", 0.079, 0.8058, 0.1722], ["O", 0.2027, 0.6119, 0.7105], ["O", 0.6892, 0.664, 0.3301], ["O", 0.4344, 0.1759, 0.6659], ["O", 0.5411, 0.8962, 0.7788], ["O", 0.0459, 0.8718, 0.4165], ["O", 0.1158, 0.1146, 0.6592], ["O", 0.8591, 0.7585, 0.9786], ["O", 0.6153, 0.5691, 0.6591], ["Al", 0.3052, 0.5995, 0.8226], ["Al", 0.7228, 0.0621, 0.2753], ["Al", 0.4609, 0.5585, 0.6307], ["O", 0.0521, 0.3217, 0.5022], ["Al", 0.7029, 0.5185, 0.2393], ["O", 0.4433, 0.0922, 0.9925], ["O", 0.6002, 0.3104, 0.4958], ["Mg", 0.5511, 0.9159, 0.3812], ["O", 0.3618, 0.9041, 0.0597], ["O", 0.0112, 0.1766, 0.1153], ["O", 0.3686, 0.6655, 0.1183], ["O", 0.2574, 0.0784, 0.4719], ["O", 0.139, 0.6789, 0.2745], ["Al", 0.0531, 0.0623, 0.0218], ["Al", 0.5933, 0.1582, 0.4904], ["O", 0.545, 0.5353, 0.2281], ["Mg", 0.8268, 0.6527, 0.8529], ["Al", 0.8692, 0.6834, 0.1079], ["Mg", 0.4542, 0.3909, 0.4507], ["Al", 0.3041, 0.7621, 0.0203], ["Mg", 0.5259, 0.9753, 0.0918]]}, "structure_after_r2scan": {"lattice_angstrom": [[11.723, 0.202, -0.013], [0.202, 11.555, -0.111], [-0.013, -0.111, 11.735]], "sites_fractional": [["O", 0.7375, 0.453, 0.3659], ["O", 0.3894, 0.7005, 0.6362], ["O", 0.0136, 0.3959, 0.9925], ["Al", 0.3608, 0.1383, 0.3785], ["Al", 0.6401, 0.8626, 0.8784], ["Mg", 0.6327, 0.7705, 0.6631], ["O", 0.969, 0.9436, 0.0364], ["O", 0.9029, 0.003, 0.5248], ["Al", 0.0015, 0.1627, 0.7511], ["O", 0.6561, 0.0734, 0.5909], ["Al", 0.927, 0.1537, 0.2403], ["Mg", 0.3753, 0.849, 0.7597], ["O", 0.2939, 0.0038, 0.8154], ["Al", 0.2297, 0.734, 0.6063], ["Mg", 0.0141, 0.8038, 0.9301], ["O", 0.9839, 0.5164, 0.3716], ["Mg", 0.9562, 0.8337, 0.5692], ["Mg", 0.8507, 0.5471, 0.4715], ["O", 0.7832, 0.8715, 0.65], ["Al", 0.5085, 0.2084, 0.9368], ["Al", 0.5486, 0.6399, 0.3399], ["Al", 0.012, 0.3654, 0.3604], ["O", 0.4404, 0.5454, 0.7897], ["Mg", 0.1095, 0.1614, 0.4937], ["O", 0.3348, 0.1005, 0.2337], ["O", 0.0059, 0.6148, 0.1019], ["Al", 0.0547, 0.6128, 0.6946], ["O", 0.605, 0.1421, 0.8373], ["O", 0.2372, 0.8806, 0.651], ["O", 0.8609, 0.1022, 0.7452], ["O", 0.9575, 0.523, 0.6261], ["O", 0.7364, 0.4017, 0.1249], ["O", 0.2392, 0.5062, 0.9213], ["O", 0.0561, 0.0992, 0.8728], ["O", 0.7634, 0.968, 0.8725], ["Mg", 0.2998, 0.7272, 0.2793], ["O", 0.3345, 0.7395, 0.879], ["Al", 0.7227, 0.2575, 0.0769], ["Mg", 0.044, 0.6856, 0.4139], ["Al", 0.9668, 0.9903, 0.39], ["O", 0.8758, 0.7162, 0.4666], ["O", 0.0783, 0.7118, 0.5825], ["Al", 0.4623, 0.5433, 0.0998], ["Al", 0.8594, 0.9473, 0.7572], ["O", 0.0957, 0.3666, 0.2333], ["O", 0.0001, 0.6358, 0.8339], ["O", 0.7262, 0.9054, 0.4057], ["O", 0.7128, 0.1626, 0.3876], ["O", 0.6347, 0.8876, 0.0223], ["Al", 0.9565, 0.3735, 0.6089], ["O", 0.7636, 0.4968, 0.882], ["Mg", 0.1341, 0.9691, 0.7601], ["O", 0.6019, 0.9912, 0.2365], ["O", 0.1538, 0.7743, 0.0248], ["Al", 0.4287, 0.743, 0.4922], ["Mg", 0.5423, 0.0565, 0.7104], ["O", 0.6839, 0.7281, 0.8186], ["O", 0.4108, 0.4176, 0.6119], ["Mg", 0.2068, 0.9142, 0.4248], ["O", 0.9658, 0.3101, 0.743], ["O", 0.8848, 0.7757, 0.232], ["Al", 0.7514, 0.1278, 0.8518], ["O", 0.4795, 0.5826, 0.464], ["O", 0.5638, 0.5343, 0.9802], ["Al", 0.3079, 0.3796, 0.9743], ["O", 0.4604, 0.7652, 0.3353], ["O", 0.3682, 0.2887, 0.3557], ["O", 0.4886, 0.0768, 0.4292], ["Al", 0.7624, 0.3093, 0.4106], ["Al", 0.2673, 0.9871, 0.1676], ["O", 0.5427, 0.8278, 0.5317], ["O", 0.2189, 0.883, 0.2543], ["Al", 0.45, 0.3189, 0.7238], ["Mg", 0.6689, 0.4016, 0.6215], ["O", 0.7988, 0.2356, 0.9443], ["Mg", 0.3381, 0.2772, 0.1867], ["O", 0.818, 0.3628, 0.5482], ["Mg", 0.8907, 0.3637, 0.8889], ["Mg", 0.2878, 0.0826, 0.6467], ["O", 0.2797, 0.7589, 0.4606], ["Al", 0.3132, 0.0267, 0.9582], ["Al", 0.7061, 0.5058, 0.0197], ["Al", 0.7946, 0.7734, 0.3537], ["O", 0.8724, 0.0113, 0.2767], ["O", 0.3864, 0.4174, 0.0972], ["O", 0.5801, 0.2532, 0.0542], ["O", 0.4005, 0.3058, 0.8719], ["Mg", 0.076, 0.5482, 0.9624], ["O", 0.779, 0.1531, 0.1662], ["O", 0.044, 0.1098, 0.3487], ["O", 0.9925, 0.8782, 0.7659], ["Al", 0.0827, 0.308, 0.0919], ["Al", 0.5897, 0.5167, 0.8208], ["O", 0.2247, 0.2835, 0.0496], ["Al", 0.7584, 0.973, 0.5383], ["Mg", 0.8046, 0.913, 0.0399], ["O", 0.7526, 0.6066, 0.1213], ["O", 0.1918, 0.0412, 0.0487], ["O", 0.5904, 0.3686, 0.7627], ["Mg", 0.0726, 0.5354, 0.2284], ["O", 0.892, 0.2827, 0.325], ["Mg", 0.0821, 0.7859, 0.1802], ["O", 0.2071, 0.6133, 0.7117], ["O", 0.693, 0.666, 0.3304], ["O", 0.426, 0.1767, 0.6679], ["O", 0.5362, 0.8992, 0.7729], ["O", 0.0487, 0.8668, 0.4184], ["O", 0.1106, 0.1122, 0.656], ["O", 0.8594, 0.7568, 0.9834], ["O", 0.615, 0.5675, 0.6647], ["Al", 0.3049, 0.6001, 0.8263], ["Al", 0.725, 0.0583, 0.2733], ["Al", 0.4626, 0.5598, 0.6349], ["O", 0.0512, 0.3206, 0.5004], ["Al", 0.7075, 0.5181, 0.2377], ["O", 0.4327, 0.0982, 0.9963], ["O", 0.5999, 0.3137, 0.4949], ["Mg", 0.5539, 0.915, 0.3804], ["O", 0.3592, 0.9067, 0.061], ["O", 0.0077, 0.1788, 0.1139], ["O", 0.3684, 0.6664, 0.1182], ["O", 0.2593, 0.077, 0.4723], ["O", 0.1483, 0.6656, 0.2835], ["Al", 0.046, 0.0648, 0.0155], ["Al", 0.5954, 0.1613, 0.4847], ["O", 0.5506, 0.5385, 0.2254], ["Mg", 0.8287, 0.6533, 0.8532], ["Al", 0.8744, 0.6853, 0.112], ["Mg", 0.4512, 0.3934, 0.4516], ["Al", 0.3026, 0.7654, 0.0228], ["Mg", 0.5197, 0.982, 0.096]]}, "run_times": ["r²SCAN and HSE06 on the channel's crystal in our DFT code (8 atoms): 26 s on 16 vCPUs (Intel Xeon).", "melt, quench and vibrations of the glass with PET-MAD, 6 runs (131 atoms): 1,795 to 3,274 s each on 4 vCPUs (AMD EPYC, Intel Xeon).", "r²SCAN relaxation of the glass in our DFT code, 6 runs (131 atoms): 74 to 202 s each on 16 vCPUs (AMD EPYC, Intel Xeon).", "levels of the glass in our DFT code, once with HSE06 and twice with dielectric-dependent PBE0, 6 runs (131 atoms): 227 to 406 s each on 16 vCPUs (AMD EPYC).", "melt and quench of the insulator on the channel with PET-MAD, 10 runs (242 atoms): 695 to 1,437 s each on 16 vCPUs (AMD EPYC, Intel Xeon).", "r²SCAN relaxation of the stack in our DFT code, 10 runs (242 atoms): 74 to 176 s each on 16 vCPUs (AMD EPYC)."]}